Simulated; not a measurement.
{"formula": "Ca4ZnO5", "space_group": "I4", "property": "dielectric response", "method": {"name": "r²SCAN perturbation theory, at 0 K", "program": "dft", "known_error": "In our tests against measurements, in r²SCAN, electronic permittivities of main-group and closed-shell compounds were typically 4% too high (65 crystals), and static ones from 20 to 40 were 16% off (20, mostly measured at room temperature)."}, "notes": ["The indices and the reflectance, at normal incidence, hold well below the gap and above the vibrations, and the polarisability is by Clausius and Mossotti's relation. A single permittivity is a mean over directions, and the single index and the reflectance follow from the mean electronic permittivity. The principal indices are listed lowest first, and the birefringence is their spread.", "Tensors have x along a and y in the plane of a and b, and a Born tensor is that of the atom at its site's listed position, with a row for each direction of the field. An element's sites are numbered in the structure's order.", "The listed frequencies are harmonic, at Γ and transverse, with each degenerate set given once. Stability away from Γ wasn't calculated.", "The static permittivity is for a cell that keeps its shape, so it leaves out any part from a piezoelectric strain.", "The remaining notes are on the crystal's structure and ground state.", "The gap in r²SCAN is typically 20 to 30% too narrow, by our tests."], "structure": {"cell": {"a": 7.385, "c": 4.776}, "sites": [["Ca", "8c", 0.1011, 0.2965, 0], ["Zn", "2a", 0, 0, 0.4659], ["O", "2a", 0, 0, 0.0358], ["O", "8c", 0.0942, 0.2891, 0.5036]], "relaxed_in": "r²SCAN", "starting_structure": "a calculated one from the Alexandria database"}, "values": {"static_permittivity": 21.8, "electronic_permittivity": 3.77, "ionic_permittivity": 18.0, "refractive_index": 1.94, "principal_refractive_indices": [1.935, 1.946, 1.946], "birefringence": 0.011, "reflectance_below_the_gap": 0.103, "electronic_polarisability_Å3_per_formula_unit": 14.9, "static_permittivity_tensor": [[25.2, 0, 0], [0, 25.2, 0], [0, 0, 14.8]], "electronic_permittivity_tensor": [[3.79, 0, 0], [0, 3.79, 0], [0, 0, 3.74]], "born_charges_e": [{"site": "Ca", "mean": 2.36, "tensor": [[2.43, 0.08, -0.02], [0.07, 2.32, -0.05], [-0.02, -0.06, 2.32]]}, {"site": "Zn", "mean": 2.31, "tensor": [[2.35, -0.01, 0], [0.01, 2.35, 0], [0, 0, 2.23]]}, {"site": "O1", "mean": -2.35, "tensor": [[-2.31, 0.01, 0], [-0.01, -2.31, 0], [0, 0, -2.43]]}, {"site": "O2", "mean": -2.35, "tensor": [[-2.37, -0.02, -0.02], [-0.02, -2.41, -0.04], [-0.02, -0.06, -2.27]]}], "infrared_active_frequencies_cm-1": [102, 168, 222, 243, 244, 272, 298, 301, 347, 352, 376, 393, 399, 443], "permittivity_that_each_adds": [7.83, 0.08, 0.0, 0.65, 3.23, 3.18, 1.64, 0.18, 0.08, 0.22, 0.01, 0.72, 0.01, 0.14], "other_optical_frequencies_cm-1": [197, 227, 239, 311, 346, 453], "highest_polar_longitudinal_frequency_cm-1": 580}, "ground_state": {"method": "r²SCAN", "program": "dft", "energy_above_hull_meV_per_atom": 61, "magnetic_order": "none"}, "notes_on_the_results": {"notes": ["Of the 18.0 that the ions add to the mean permittivity, 7.83 comes from the vibration at 102 cm⁻¹ (kinetic energy 70% Zn, 19% O and 11% Ca), 3.23 from that at 244 cm⁻¹ (66% Ca and 31% O) and 3.18 from that at 272 cm⁻¹ (74% O and 25% Ca). The polar vibrations' mean frequency, weighted by what each adds and taken over inverse squares, is 142 cm⁻¹.", "The lowest optical vibration's kinetic energy is 70% Zn, 19% O and 11% Ca, and the highest one's 99% O."]}, "run_times": {"this_property": ["r²SCAN DFPT Γ-point phonons, permittivity and Born charges with their ground state (10 atoms, 81 k-points, further k-points of its own for the field's response): 53 s on 4 vCPUs (Intel Xeon Platinum 8488C)."]}}